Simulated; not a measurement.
{"formula": "CaSnAs", "space_group": "P4/nmm", "property": "plasma frequency and Fermi velocity", "method": {"name": "r²SCAN+rVV10", "program": "The DFT code and BoltzTraP2 26.3.1", "known_error": "In our tests on 28 metals, its plasma frequencies missed the measured ones by 13% in the median and were mostly too high, most of all in the magnets Fe and FeSn, at 1.7 and 2.6 times the measured."}, "notes": ["BoltzTraP2 interpolated the bands from 126 irreducible k-points. The sums over the Fermi surface are at 300 K, without spin–orbit coupling. The plasma frequency is Drude's, unscreened. All electrons are taken to have one mean free path λ, which isn't calculated. Correlations that make electrons heavier are left out."], "structure": {"origin_choice": 2, "cell": {"a": 4.235, "c": 8.944}, "sites": [["Ca", "2c", 0.25, 0.25, 0.1628], ["Sn", "2c", 0.25, 0.25, 0.5456], ["As", "2c", 0.25, 0.25, 0.8313]], "relaxed_in": "r²SCAN+rVV10", "starting_structure": "a calculated one, made by putting other elements into a structure from the Materials Project or the Crystallography Open Database and relaxing it with the learned potential PET-OMat"}, "values": {"plasma_frequency_eV": 4.34, "rms_fermi_velocity_1e5_m_per_s": 8.86, "resistivity_times_mean_free_path_1e-16_ohm_m2": 25.5, "lowest_plasma_frequency_eV": 2.02, "highest_plasma_frequency_eV": 5.12, "resistivity_times_mean_free_path_along_best_axis_1e-16_ohm_m2": 19.4, "resistivity_times_mean_free_path_along_worst_axis_1e-16_ohm_m2": 70.7}, "ground_state": {"method": "r²SCAN+rVV10", "program": "dft", "energy_above_hull_meV_per_atom": 0, "magnetic_order": "none"}, "notes_on_the_results": {"notes": ["The plasma frequency is 5.12 eV in the ab plane and 2.02 along c, with a root mean square of 4.34. On their own k-mesh, these sums have 0.24 states per eV and atom at the Fermi level.", "The resistivity times λ is 19.4 × 10⁻¹⁶ Ω m² in the ab plane and 70.7 along c, with a harmonic mean of 25.5."]}, "run_times": {"this_property": ["r²SCAN+rVV10 single point with band energies, 2 runs (6 atoms, 294 k-points): 16 s (bands at 60 k-points) and 24 s (bands at 126 k-points) on 4 vCPUs (AMD EPYC).", "r²SCAN+rVV10 single point with band energies (6 atoms, 294 k-points, bands at 320 k-points): 13 s on 16 vCPUs (AMD EPYC).", "BoltzTraP2, band interpolation and Boltzmann transport, 2 runs (6 atoms, 4 bands): 6 s (60 irreducible k-points) and 6 s (126 irreducible k-points) on 4 vCPUs (AMD EPYC).", "Together these used 6.9 vCPU-minutes."]}}